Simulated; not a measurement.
{"formula": "YPd2In2", "space_group": "P2_1/m", "property": "electric field gradients and quadrupole couplings", "method": {"name": "r²SCAN", "program": "our DFT code", "known_error": "In our tests on 74 crystals, 83 quadrupole couplings of various elements lay typically 10% from the measured ones, and within 25% four times in five, though small ones can be far off."}, "notes": ["The gradients are for atoms at rest. Vzz is the tensor's principal value of largest size. A coupling is the size of eQVzz/h, for the isotope's tabulated quadrupole moment Q (Stone, IAEA, INDC(NDS)-0833, 2021). A site's number counts its element's sites in the structure's order.", "Spin–orbit coupling is left out, which can move the gradients at and beside In. In our tests it moved some heavy elements' by next to nothing, and Bi's in Bi₂Se₃ by over half."], "caution": "Some of these results are doubtful; see the notes after them.", "structure": {"cell": {"a": 5.274, "b": 4.694, "c": 8.955, "beta": 106.18}, "sites": [["Y", "2e", 0.2072, 0.25, 0.2622], ["Pd", "2e", 0.0992, 0.25, 0.9032], ["Pd", "2e", 0.6777, 0.25, 0.5374], ["In", "2e", 0.2195, 0.25, 0.6255], ["In", "2e", 0.6362, 0.25, 0.9647]], "relaxed_in": "r²SCAN", "starting_structure": "a calculated one from the Alexandria database"}, "values": {"sites": {"Y": {"Vzz_1e21_V_per_m2": 14.3, "asymmetry": 0.12}, "Pd1": {"Vzz_1e21_V_per_m2": 2.63, "asymmetry": 0.98, "isotope": "105Pd", "quadrupole_coupling_size_MHz": 42.0, "highest_NQR_line_MHz": 11.1}, "Pd2": {"Vzz_1e21_V_per_m2": 5.47, "asymmetry": 0.16, "isotope": "105Pd", "quadrupole_coupling_size_MHz": 87.3, "highest_NQR_line_MHz": 26.0}, "In1": {"Vzz_1e21_V_per_m2": -16.7, "asymmetry": 0.16, "Vzz_axis": "at 33° to its shortest bond (to Pd)", "isotope": "115In", "quadrupole_coupling_size_MHz": 312, "highest_NQR_line_MHz": 51.8}, "In2": {"Vzz_1e21_V_per_m2": 15.5, "asymmetry": 0.82, "Vzz_axis": "at 76° to its shortest bond (to Pd)", "isotope": "115In", "quadrupole_coupling_size_MHz": 290, "highest_NQR_line_MHz": 45.6}}}, "ground_state": {"method": "r²SCAN", "program": "our DFT code", "energy_above_hull_meV_per_atom": 34, "magnetic_order": "none"}, "notes_on_the_results": {"notes": ["By Löwdin's projections, In1's p orbital along the axis of Vzz holds 0.89 electrons, and the two across it 0.66 each on average; In2's p orbital along the axis of Vzz holds 0.67 electrons, and the two across it 0.81 each on average. These counts move charge from anions to cations, so they compare only between sites with like neighbours, and to about 0.03 electron. In our tests such counts followed large changes of a gradient, but not always those of about 10%.", "The gradient at Pd1 and Pd2 is what is left of large parts that cancel. In our repeats of gradients over 0.3 × 10²¹ V/m² that passed our other checks, our DFT code's and VASP's sizes differed by over a quarter at 3 of 36 sites of Pd and 12 of 55 of Pt.", "At Y, Pd1 and Pd2, a coarser mesh of k-points may change the gradient by up to a quarter, or by 0.04 × 10²¹ V/m² where it is small.", "Where the asymmetry is near 1, Vzz's sign and axis say little."]}, "run_times": {"this_property": ["Our DFT code, r²SCAN single point with electric field gradients, 2 runs (10 atoms): 24 s (840 k-points) and 35 s (1,848 k-points) on 16 vCPUs (AMD EPYC).", "Our DFT code, r²SCAN single point (10 atoms, 480 k-points): 25 s on 16 vCPUs (AMD EPYC).", "Together these used 22 vCPU-minutes."]}}